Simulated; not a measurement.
{"formula": "Al2SiO5", "space_group": "P-1", "property": "point defect", "of": {"defect": "Al on Si's site", "site": ["Si", "2i", 0.3106, 0.2912, 0.6684]}, "method": {"name": "r²SCAN supercell at one k-point, searched from several starting structures in PBEsol, corrected for its size, and set against HSE06's band edges, with the energies of the states that are stable or nearly so from a larger supercell of 224 atoms", "program": "VASP 6.6.1, with our DFT code for the band edges and the permittivity, and pydefect 0.10.1 for the correction", "known_error": "This sort of defect wasn't checked systematically, but donors' levels deeper than 0.1 eV were 0.4 eV from measured ones on average, and anion vacancies' 0.6 eV, and localised holes were up to 0.8 eV too deep; formation energies were 0.5 eV off for Schottky and Frenkel pairs, nearly all in halides, and a like calculation of neutral oxygen vacancies was 0.8 eV off; those tests had no larger supercell."}, "notes": ["Only the nearest neighbours are listed, so longer bonds may be left out. An element's sites are numbered in the order in which the structure lists them. HSE06 often makes so wide a gap too narrow, by a few tenths of an eV or, in the widest, by over 2 eV, so levels may lie further from one edge or both than is given, and one just inside the true gap may be missed. The edges' error also passes into the formation energies of charged states, and of those with a shallow or localised carrier.", "The remaining notes are on the crystal's structure and ground state.", "The gap in r²SCAN is typically 20 to 30% too narrow, by our tests."], "caution": "Some of these results are doubtful; see the notes after them.", "structure": {"cell": {"a": 5.572, "b": 7.126, "c": 7.851, "alpha": 74, "beta": 89.98, "gamma": 78.88}, "sites": [["Al", "2i", 0.042, 0.3246, 0.296], ["Al", "2i", 0.1405, 0.9004, 0.3864], ["Al", "2i", 0.3357, 0.1115, 0.083], ["Al", "2i", 0.4504, 0.7028, 0.6988], ["Si", "2i", 0.2065, 0.7037, 0.065], ["Si", "2i", 0.3106, 0.2912, 0.6684], ["O", "2i", 0.0344, 0.2911, 0.0533], ["O", "2i", 0.0711, 0.2823, 0.5547], ["O", "2i", 0.1392, 0.8785, 0.6307], ["O", "2i", 0.1669, 0.8914, 0.1524], ["O", "2i", 0.2558, 0.4983, 0.2309], ["O", "2i", 0.2555, 0.501, 0.7249], ["O", "2i", 0.3192, 0.1223, 0.3151], ["O", "2i", 0.3711, 0.1094, 0.8532], ["O", "2i", 0.4352, 0.7167, 0.9354], ["O", "2i", 0.4549, 0.7249, 0.4546]], "relaxed_in": "r²SCAN", "starting_structure": "a measured one from the Crystallography Open Database"}, "values": {"host_band_gap_eV": 7.7, "stable_charges": [0, -1], "further_charges_may_be_stable": true, "transition_levels": [{"charges": "0/-1", "above_valence_band_eV": 1.98, "below_conduction_band_eV": 5.72, "kind": "hole localised at the defect"}], "formation_energy_with_fermi_level_at_valence_band_top_eV": {"0": 1.59, "-1": 3.56}, "formation_energy_with_fermi_level_in_mid_gap_eV": -0.29, "growth_for_these_energies": {"favours_the_defect": "most", "chemical_potentials_from_elements_at_0_K_eV": {"Al": -6.62, "Si": -6.91}, "in_equilibrium_with": ["O₂ gas at 1000 K and 1 bar", "solid Al₂O₃ from the Materials Project"]}, "opposite_growth": {"chemical_potentials_from_elements_at_0_K_eV": {"Al": -1.5, "Si": 0.0}, "in_equilibrium_with": ["elemental Si", "solid SiO₂ from the Materials Project"], "adds_to_formation_energy_eV": 1.78}, "unpaired_electrons": {"0": 1, "-1": 0}, "capture_of_a_carrier": {"charge_before": 0, "captures": "electron", "zero_phonon_line_eV": 5.72, "relaxation_energy_eV": 1.51, "mean_phonon_energy_meV": 78, "huang_rhys_factor": 19.5, "classical_barrier_to_nonradiative_capture_eV": 2.92, "emission_peak_if_radiative_eV": 4.21, "emission_width_at_300_K_eV": 0.85}}, "ground_state": {"method": "r²SCAN", "program": "our DFT code", "energy_above_hull_meV_per_atom": 0, "magnetic_order": "none"}, "notes_on_the_results": {"notes": ["Charges from +1 to −1 were calculated, in a supercell of 96 atoms whose images lie 9.6 Å apart. There, at one mean-value k-point, away from Γ, VASP relaxed 36 defect structures with PBEsol, and then, with r²SCAN, the best at each charge that the defect held. A relaxation stops, often at its first step in the second functional, once it is predicted to gain under 4 meV more in the first or 8 meV in the second, and that gain is counted. One that runs out of steps may have up to 50 meV left. The size correction (after Kumagai and Oba) uses a static permittivity of 7.7 to 8.3 by axis. Each of two sites of Si had its own search through the charges. The numbers here are for the site Si2, on which the defect costs least in r²SCAN, to within 0.05 eV, at a charge of 0.", "Aligned by the mean electrostatic potential, HSE06's valence-band top lies 0.93 eV below r²SCAN's, and its conduction-band bottom 0.14 eV above r²SCAN's, whose gap is 6.63 eV with the supercell's settings. Unless it is said below, a deep level stays put while those edges move, so its depth changes by that edge's shift.", "With r²SCAN, VASP also relaxed the states that are stable or nearly so in a larger supercell, of 224 atoms whose images lie 13.2 Å apart, and corrected them likewise. That changed their energies by 0.00 eV at 0 with the hole trapped and +0.01 eV at −1. The results include those changes, while the structures, the relaxation that follows a capture and any other state's energy are the first cell's. Counting from the valence-band top, the first cell alone gave (0/−1) at 1.97 eV.", "At the level (0/−1) the hole is localised on a single O (one with 3 Al neighbours). Its energy is taken from the orbital that it empties, in the distorted cell with that orbital filled, since r²SCAN would spread it out, and moves with the valence-band top from r²SCAN to HSE06. It isn't known whether the defect can turn positive, since no starting structure put a second hole into the first one's distortion.", "At a charge of −1, it has 4 O at 1.74 Å, where Si had 4 O at 1.64 Å. At a charge of 0 the defect has the localised hole. 83% of its orbital is on one O. The O's 3 bonds to Al, of 1.73 to 1.87 Å, lengthen by between 0.10 and 0.16 Å.", "At a charge of 0 the defect can capture an electron from the conduction-band bottom, which frees 5.72 eV. The atoms then move, by 1.5 amu^½ Å in mass-weighted distance, and give 1.51 eV to phonons, so the emission peaks at 4.21 eV. Of that relaxation, 0.46 eV is the correction for the cell's size, mostly for the ions' polarisation beyond it. The motion and its forces are only those within the cell. By the forces that set off that motion, the phonons' mean energy is 78 meV, and so the Huang–Rhys factor is 19. That makes the band 0.81 eV wide at half its height in the cold, and 0.85 eV at 300 K. The two states' parabolas cross 2.9 eV up, which is the classical barrier to capture without light. Any error in HSE06's gap passes into these energies. Stiff modes rule the phonons' mean energy, so the Huang–Rhys factor is a lower bound. In our tests in GaN, this method's emission peaks were 0.15 to 0.9 eV too low.", "The levels on the other site are only for information, and are from r²SCAN's energies in the first supercell, counted from HSE06's valence-band top. On Si1 it costs 0.01 eV more in mid-gap, and has (0/−1) at 1.98 eV.", "By this method a hole also traps itself in the perfect crystal, by 0.80 eV, so no more than the rest of its depth binds it to the defect.", "With the Fermi level at the valence-band top, the formation energy is 2.73 eV at a charge of +1. By these runs that charge is never stable, and in a larger cell the defect may not keep it.", "O₂ is taken as no richer than at 1000 K and 1 bar, and all else is at 0 K. With the Fermi level less than 4.13 eV below the conduction-band bottom its energy is below zero, so it would form until it had pushed the Fermi level back."]}, "run_times": {"this_property": ["Our DFT code, r²SCAN single point (32 atoms, 36 k-points): 6 s on 16 vCPUs (AMD EPYC).", "Our DFT code, HSE06 single point with band energies (32 atoms, 24 k-points, bands at 5 k-points): 2.2 min on 16 vCPUs (AMD EPYC).", "Our DFT code, r²SCAN single point with band energies (32 atoms, 72 k-points, bands at 4 k-points): 13 s on 16 vCPUs (AMD EPYC).", "Our DFT code, r²SCAN DFPT Γ-point phonons, permittivity and Born charges with their ground state (32 atoms, 36 k-points, further k-points of its own for the field's response): 88 s on 16 vCPUs (AMD EPYC).", "pydefect, finite-size charge corrections, 49 runs: 2 to 4 s each on 4 vCPUs, summing to 2.2 min.", "Its runs, timed or not, include those on the perfect crystal, and any on an element, but not those behind its hull of competing phases."]}}